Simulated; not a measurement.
{"formula": "AgHg2BS4", "space_group": "Pmn2_1", "property": "point defect", "of": {"defect": "Ag on Hg's site"}, "method": {"name": "HSE06 supercell at one k-point, with the atoms held where r²SCAN left them after a search in PBEsol, and corrected for its size", "program": "VASP 6.6.1, with our DFT code for the band gap and the permittivities, and pydefect 0.10.1 for the correction"}, "notes": ["Charges from +3 to −3 were calculated, in a supercell of 64 atoms whose images lie 12.1 Å apart. There, at one mean-value k-point, away from Γ, VASP relaxed 24 defect structures with PBEsol, and then, with r²SCAN, the best at each charge that the defect held. A relaxation stops, often at its first step in the second functional, once it is predicted to gain under 4 meV more in the first or 8 meV in the second, and that gain is counted. One that runs out of steps may have up to 50 meV left. The size correction (after Kumagai and Oba) uses a static permittivity of 14 to 23 by axis.", "Where Ag has a partly filled d or f shell, its levels are less sure, since its structures and spins come from semilocal functionals, and a hybrid too can misplace such a shell.", "Only the nearest neighbours are listed, so longer bonds may be left out.", "The remaining notes are on the crystal's structure and ground state.", "r²SCAN puts Cu's and Ag's filled d levels too high, so such a compound's gap is typically 0.6 to 1.1 eV too narrow, and can close."], "values": {"host_band_gap_eV": 1.64, "stable_charges": [1, -1], "transition_levels": [{"charges": "+1/-1", "above_valence_band_eV": 0.41, "below_conduction_band_eV": 1.23}]}, "structure": {"cell": {"a": 7.796, "b": 6.621, "c": 6.456}, "sites": [["Ag", "2a", 0, 0.148, 0], ["Hg", "4b", 0.2432, 0.2992, 0.4694], ["B", "2a", 0, 0.8108, 0.4944], ["S", "2a", 0, 0.0816, 0.6084], ["S", "2a", 0, 0.8099, 0.1947], ["S", "4b", 0.2088, 0.6784, 0.5848]], "relaxed_in": "r²SCAN", "starting_structure": "a calculated one from the Alexandria database"}, "ground_state": {"method": "r²SCAN", "program": "our DFT code", "energy_above_hull_meV_per_atom": 29, "magnetic_order": "none"}, "notes_on_the_results": {"notes": ["VASP then ran HSE06 on four of the defect's structures and on the perfect cell, with the atoms held. Those are the states that were stable in r²SCAN or might become so, with any other spin that lay lowest in PBEsol but that neither of the two could hold, and the hybrid hasn't tested any other charge. The valence-band top is the perfect cell's highest level, moved by r²SCAN's step from its k-point to the true top, and the gap of 1.6 eV is HSE06's by our DFT code. These values leave out spin–orbit coupling, which narrows the ground state's gap by 0.02 eV.", "As the Fermi level rises through the gap, the defect's charge goes from +1 to −1. (+1/−1) lies 0.41 eV above the valence-band top and 1.23 eV below the conduction-band bottom. It takes more than one electron at once (negative U), and there the charge 0 lies 0.19 eV higher.", "Counting from the valence-band top, the study from r²SCAN's energies, in the same gap, has (+1/−1) at 0.37 eV.", "At a charge of −1, it has 4 S at 2.48 to 2.60 Å, where Hg had 4 S at 2.52 to 2.63 Å. At a charge of +1, it has 4 S at 2.44 to 2.57 Å, where Hg had 4 S at 2.52 to 2.63 Å, and lies 0.3 Å off the site, and two S have formed a bond of 2.10 Å."], "on_the_method": {"known_error": "This sort of defect wasn't checked systematically, but donors' levels deeper than 0.1 eV were 0.3 eV from measured ones on average, and anion vacancies' 0.5 eV."}}, "run_times": {"this_property": ["Our DFT code, r²SCAN single point (16 atoms, 36 k-points): 16 s on 4 vCPUs (Intel Xeon 6975P-C).", "Our DFT code, HSE06 single point with band energies (16 atoms, 54 k-points, bands at 2 k-points): 3.2 min on 16 vCPUs (AMD EPYC).", "Our DFT code, r²SCAN single point with band energies (16 atoms, 64 k-points, bands at 4 k-points): 21 s on 4 vCPUs (AMD EPYC).", "Our DFT code, r²SCAN DFPT Γ-point phonons, permittivity and Born charges with their ground state (16 atoms, 72 k-points, 294-point k-mesh for the density and further k-points of its own for the field's response): 2.9 min on 16 vCPUs (AMD EPYC).", "Our DFT code, r²SCAN DFPT Γ-point phonons with their ground state (16 atoms, 256 k-points): 3.3 min on 16 vCPUs (AMD EPYC).", "pydefect, finite-size charge corrections, 28 runs: 2 to 4 s each on 4 vCPUs (AMD EPYC), summing to 80 s.", "Its runs, timed or not, include those on the perfect crystal, and the semilocal search for the defect's structures."]}}